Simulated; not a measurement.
{"formula": "C2H12N6O8S2Zn", "space_group": "I-42d", "property": "relaxed structure and formation energy", "method": {"name": "r²SCAN+rVV10", "program": "dft", "known_error": "On molecular and organic crystals with hydrogen in our tests, none with a Hubbard U, it put 14 formation energies 0.1 eV per atom below their measured enthalpies, and made volumes 5% too small, on average. Its competing phases and elements may have used one too. Put on one zero, their energies agreed within 0.13 meV per atom in nine of ten, but about one magnetic run in fifty ended in another state."}, "notes": ["A learned potential took the relaxation's first steps, and DFT finished it. No distortion of lower symmetry was looked for, except any that an order of spins or orbitals brings, so the crystal may be unstable against one.", "The hull is built from a list of measured and predicted phases of these elements, in the same method. Most of those were relaxed by a learned potential and then loosely by DFT, which in a few left the potential's cell as it was.", "The formation energy leaves out zero-point energy, which matters with so much hydrogen, and in our tests those of compounds rich in N–H bonds lay 0.06 to 0.19 eV per atom below their measured enthalpies.", "An organic compound can lie far above the hull and still keep, since its bonds change only over high barriers.", "The groups are judged by their atoms' distances, and leave out bonds to metals.", "A label such as O1 counts that element's sites, in the structure's order.", "The formation energy is relative to hcp Zn, graphite, O₂ molecules, N₂ molecules, H₂ molecules and orthorhombic S₈.", "Our list of phases has no other structure of this formula, so none was compared.", "The gap in r²SCAN+rVV10 is typically 20 to 30% too narrow, by our tests."], "values": {"formation_energy_eV_per_atom": -0.829, "energy_above_hull_meV_per_atom": 42, "cohesive_energy_eV_per_atom": 4.15, "band_gap_eV": 5.36, "gap_is_direct": true, "least_direct_gap_eV": 5.36, "density_g_per_cm3": 2.01, "volume_Å3_per_atom": 10.07, "magnetic_order": "none", "covalent_groups_of_non_metals_per_formula_unit": {"CH6N3": 2, "SO4": 2}, "dimensions_of_bonding": 3, "is_polar": false, "nearest_neighbours_Å": {"N–H": 1.01, "C–N": 1.33, "O–S": 1.46, "Zn–O": 1.94}, "neighbours": {"Zn": "4 O at 1.94 Å [ZnO₄ tetrahedron, angles 102 to 127°]", "C": "3 N at 1.33 Å", "O1": "1 S at 1.51 Å and 1 Zn at 1.94 Å (S–O–Zn 117°)", "O2": "1 S at 1.46 Å", "N1 and N2": "2 H at 1.01 Å (119° apart) and 1 C at 1.33 Å", "H1 and H3": "1 N at 1.01 Å, facing 1 O at 2.00 to 2.20 Å (N–H···O 140 to 150°)", "H2": "1 N at 1.01 Å, facing 1 O at 2.35 Å (N–H···O 126°)", "S": "4 O (2 at 1.46 and 2 at 1.51 Å)"}, "lowest_mixture_of_other_formulas": [{"formula": "(NH4)2SO4", "space_group": "Pna2_1", "share_of_atoms": 0.633, "formation_energy_eV_per_atom": -0.92, "structure_is_from": "the Materials Project"}, {"formula": "C3H3O3N3", "space_group": "C2/c", "share_of_atoms": 0.199, "formation_energy_eV_per_atom": -0.711, "structure_is_from": "the Materials Project"}, {"formula": "N2", "space_group": "P4_2/mnm", "share_of_atoms": 0.06, "formation_energy_eV_per_atom": -0.047, "structure_is_from": "the Materials Project"}, {"formula": "ZnCO3", "space_group": "R-3c", "share_of_atoms": 0.05, "formation_energy_eV_per_atom": -1.623, "structure_is_from": "the Materials Project"}, {"formula": "ZnS", "space_group": "F-43m", "share_of_atoms": 0.045, "formation_energy_eV_per_atom": -0.973, "structure_is_from": "the Materials Project"}, {"formula": "CO2", "space_group": "Pa-3", "share_of_atoms": 0.015, "formation_energy_eV_per_atom": -1.384, "structure_is_from": "the Materials Project"}], "energy_above_that_mixture_meV_per_atom": 42}, "structure": {"cell": {"a": 9.433, "c": 14.039}, "sites": [["Zn", "4a", 0, 0, 0], ["C", "8d", 0.4871, 0.25, 0.125], ["O", "16e", 0.076, 0.6671, 0.1883], ["O", "16e", 0.1101, 0.1525, 0.1808], ["N", "8d", 0.628, 0.25, 0.125], ["N", "16e", 0.0829, 0.1781, 0.6916], ["H", "16e", 0.0285, 0.1356, 0.7467], ["H", "16e", 0.1897, 0.1802, 0.6937], ["H", "16e", 0.1821, 0.696, 0.5748], ["S", "8d", 0.0226, 0.25, 0.125]], "relaxed_in": "r²SCAN+rVV10", "before_relaxation": {"source": "a calculated one from the Materials Project", "space_group": "I-42d", "cell": {"a": 9.742, "c": 14.658}, "sites": [["Zn", "4a", 0, 0, 0], ["C", "8d", 0.4944, 0.25, 0.125], ["O", "16e", 0.0561, 0.6639, 0.1818], ["O", "16e", 0.1273, 0.162, 0.1837], ["N", "8d", 0.6317, 0.25, 0.125], ["N", "16e", 0.074, 0.187, 0.6921], ["H", "16e", 0.0216, 0.1492, 0.7467], ["H", "16e", 0.178, 0.1822, 0.69], ["H", "16e", 0.1841, 0.6979, 0.5761], ["S", "8d", 0.0415, 0.25, 0.125]]}}, "notes_on_the_results": {"notes": ["Through its 4 O, Zn shares corners with 4 S. Through its 3 N, C shares no corner. Through its 4 O, S shares corners with 2 Zn.", "The relaxed crystal is itself among the listed phases, one from the Materials Project, and the Materials Project or the COD lists a sample in its space group.", "No moments survive from a start with parallel spins.", "The band gap is direct, at Γ. The valence bands are as high at a point near k = (0.2, 0, 0.07), to within 0.01 eV. Here k is in the reciprocal axes of the conventional cell."]}, "run_times": {"relaxation_and_ground_state": ["The learned potential PET-MAD, first guess at the structure, which DFT may not use (62 atoms): 23 s on 4 vCPUs (AMD EPYC).", "r²SCAN+rVV10 single point (62 atoms, 16 k-points, spin-polarised): 16 s on 16 vCPUs (AMD EPYC).", "r²SCAN+rVV10 relaxation, 2 runs (62 atoms): 23 s (75 k-points, 2 steps) and 36 s (16 k-points, 11 steps) on 16 vCPUs (AMD EPYC).", "r²SCAN+rVV10 single point with band energies, 2 runs (62 atoms, 16 k-points): 21 s (bands at 14 k-points) and 36 s (bands at 37 k-points) on 16 vCPUs (AMD EPYC).", "Together these used 37 vCPU-minutes."]}}